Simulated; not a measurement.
{"formula": "Sr3V2H2O5", "space_group": "Immm", "property": "orbital make-up of the electronic states", "method": {"name": "r²SCAN, with Löwdin's projections of the states", "program": "our DFT code", "known_error": "In our tests on 61 crystals, our DFT code and VASP agreed within 0.05 eV on a centre and 1 point on a share nine times in ten, but another choice of orbitals often changes a share by 10 to 60% of itself, and typically moves a centre by 0.1 eV, or by 0.3 for an early metal's d and 0.7 for a metal's p."}, "notes": ["Our DFT code projects the states on free atoms' orbitals, made orthogonal by Löwdin's method, and our own script averages over energy, so counts and shares are approximate.", "A shell's centre is the mean energy of the middle 80% of its filled states, over all its element's atoms, and its marks are the means around their 10% and 90% points. Its count includes its share of the bonds, so a formally empty shell has one too.", "What a shell has below the lowest energy that is counted, as in the 2s bands of N, O and F, is left out, so its count can be short.", "Energies are from the valence-band top, and states are counted down to −12 eV. A shell may have gaps between its marks, so its centre is a mean and needn't be a level. Weight in a distant band can pull a mark far out, and the centre too.", "The shares of the highest filled and the lowest empty state are means over any states that are degenerate with them. Those within 0.3 eV can differ, since a flatter band nearby can outweigh that state.", "The rest of the states lies in shells that aren't named, such as most elements' outer s, or in no orbital, as between the atoms. Most metals' empty p shells aren't projected on, so their neighbours' counts and shares take in part of that weight.", "The empty d shell of Sr is projected on for the shares, and not for the counts.", "The d shell of Sr is wide enough to take in part of the neighbours' states, so its weight in the filled states can be too high.", "The remaining notes are on the crystal's structure and ground state.", "r²SCAN can choose the wrong magnetic order, or give one to a crystal that really has none."], "caution": "The crystal's structure or ground state is in some doubt; see the notes after the results.", "values": {"filled_shells": {"V 3d": {"electrons_per_atom": 3.4, "centre_eV": -2.43, "lower_mark_eV": -5.5, "upper_mark_eV": -0.1}, "O 2p": {"electrons_per_atom": 5.2, "centre_eV": -3.94, "lower_mark_eV": -5.6, "upper_mark_eV": -2.6}, "H 1s": {"electrons_per_atom": 1.4, "centre_eV": -4.9, "lower_mark_eV": -6.2, "upper_mark_eV": -2.6}}, "shares_within_0.3_eV_of_the_valence_band_top_percent": {"V 3d": 79, "O 2p": 17, "Sr 4d": 3, "the rest": 1}, "shares_within_0.3_eV_of_the_conduction_band_bottom_percent": {"V 3d": 85, "O 2p": 10, "Sr 4d": 4, "the rest": 1}, "shares_of_the_highest_filled_state_percent": {"V 3d": 75, "O 2p": 21, "H 1s": 2, "Sr 4d": 1, "the rest": 1}, "shares_of_the_lowest_empty_state_percent": {"V 3d": 83, "O 2p": 8, "Sr 4d": 8, "the rest": 1}}, "structure": {"cell": {"a": 3.66, "b": 3.908, "c": 20.593}, "sites": [["Sr", "2a", 0, 0, 0], ["Sr", "4i", 0, 0, 0.1861], ["V", "4i", 0, 0, 0.4035], ["O", "2c", 0.5, 0.5, 0], ["O", "4i", 0, 0, 0.3071], ["O", "4j", 0.5, 0, 0.0951], ["H", "4j", 0.5, 0, 0.4037]], "relaxed_in": "r²SCAN", "starting_structure": "a calculated one from the Materials Cloud three-dimensional crystals database, as copied in the data set Massive Atomic Diversity"}, "ground_state": {"method": "r²SCAN", "program": "our DFT code", "energy_above_hull_meV_per_atom": 0, "magnetic_order": "antiferromagnetic"}, "notes_on_the_results": {"notes": ["The remaining notes are on the crystal's structure and ground state.", "Without a U, the gap in r²SCAN of a compound with moments on an open d shell can be several times too narrow."]}, "run_times": {"this_property": ["Our DFT code, r²SCAN single point with density of states, 2 runs (24 atoms, 6×6×6 k-mesh, 11×11×11 k-mesh for the density of states, spin-polarised): 98 s to 1.8 min each on 16 vCPUs (AMD EPYC).", "Of these, the runs added for the analysis of the shells (methods run: r²SCAN) used 29 vCPU-minutes.", "Of these, the runs added for the analysis of the band edges (methods run: r²SCAN) used 26 vCPU-minutes.", "A calculation may also rest on runs that weren't added for it."]}}